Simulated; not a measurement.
{"formula": "Zr3Co2Zn9", "space_group": "Immm", "property": "magnetic ground state among collinear orders", "method": {"name": "r²SCAN", "program": "dft", "known_error": "On metals of V to Ni other than oxides and halides in our tests, it told rightly whether a magnet has a net moment or is an antiferromagnet in 82 of 96, made strong magnets' net moments 14% too large on average, and gave moments to 13 of 22 that have no magnetic order. Its competing phases and elements may have used any of our builds. Put on one zero, their energies agreed within 0.13 meV per atom in nine of ten, but about one magnetic run in fifty ended in another state."}, "notes": ["The moments are spins alone, and a site's is that within a sphere whose radius is about 0.4 of its atom's shortest bond.", "A label such as Zr1 counts that element's sites, in the structure's order.", "Moments that are too large can reverse the polarisation's sign, as they do in iron.", "r²SCAN puts the magnetic metals Cr, Fe and Co too low in energy beside many of their compounds, so one that has been made can seem unstable, most of all where that element is among its competing phases.", "In our tests r²SCAN made most magnetic metals' net moments too large, a few by over half. A weak moment can be several times too large, and even a large one may not be real."], "caution": "Some of these results are doubtful; see the notes after them.", "structure": {"cell": {"a": 4.192, "b": 9.001, "c": 11.342}, "sites": [["Zr", "2a", 0, 0, 0], ["Zr", "4i", 0, 0, 0.3022], ["Co", "4h", 0, 0.1582, 0.5], ["Zn", "2d", 0.5, 0, 0.5], ["Zn", "8l", 0, 0.2771, 0.1313], ["Zn", "8l", 0, 0.3649, 0.3532]], "relaxed_in": "r²SCAN", "starting_structure": "a calculated one from the Alexandria database"}, "values": {"magnetic_order": "ferromagnetic", "kind_of_order_is_decided_in_this_method": false, "net_moment_μB_per_formula_unit": 2.1, "magnetisation_T": 0.11, "site_moments_μB": {"Zr1": -0.09, "Zr2": -0.11, "Co": 1.41}, "spin_polarisation_at_fermi_level_percent": -10, "list_of_orders": [{"order": "spins opposed in none of the Co–Co pairs at 2.85 Å, none at 4.19 Å, none at 6.15 Å and all at 6.27 Å", "energy_meV_per_magnetic_atom": -0.2}, {"order": "parallel spins", "energy_meV_per_magnetic_atom": 0}, {"order": "spins opposed in all of the Co–Co pairs at 2.85 Å, none at 4.19 Å, none at 6.15 Å and half at 6.27 Å", "energy_meV_per_magnetic_atom": 7.2}, {"order": "spins opposed in all of the Co–Co pairs at 2.85 Å, all at 4.19 Å, none at 6.15 Å and half at 6.27 Å", "energy_meV_per_magnetic_atom": 8.6}]}, "ground_state": {"method": "r²SCAN", "program": "dft", "energy_above_hull_meV_per_atom": 50}, "notes_on_the_results": {"notes": ["By their coarse meshes of k-points, the list's energies can be several meV off.", "The polarisation is averaged over about 0.1 eV, and is negative since it favours the minority spin.", "The magnetic order is undecided, since the lowest states are too close to rank with confidence. One of them has opposed spins and no net moment, and the values are for another.", "This is the lowest state found from 12 collinear starts. The list's distances and energies, per Co, are from rougher runs with fewer k-points, on the structure relaxed from parallel spins. With the full k-points, and relaxed only where that promised a gain, the best other state lies 3.9 meV per Co higher. The list leaves out further states, from +13.5 up."]}}